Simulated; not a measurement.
{"formula": "Sc2HfZr", "space_group": "R3m", "property": "orbital make-up of the electronic states", "method": {"name": "r²SCAN, with Löwdin's projections of the states", "program": "our DFT code", "known_error": "In our tests on 61 crystals, our DFT code and VASP agreed within 0.05 eV on a centre and 1 point on a share nine times in ten, but another choice of orbitals often changes a share by 10 to 60% of itself, and typically moves a centre by 0.1 eV, or by 0.3 for an early metal's d and 0.7 for a metal's p."}, "notes": ["Our DFT code projects the states on free atoms' orbitals, made orthogonal by Löwdin's method, and our own script averages over energy, so counts and shares are approximate.", "A shell's centre is the mean energy of the middle 80% of its filled states, over all its element's atoms, and its marks are the means around their 10% and 90% points. Its count includes its share of the bonds, so a formally empty shell has one too.", "Energies are from the Fermi level, and states are counted down to −17 eV. A shell may have gaps between its marks, so its centre is a mean and needn't be a level. Weight in a distant band can pull a mark far out, and the centre too.", "Densities of states are of both spins, and are converged to about 5%, except beside narrow peaks and in dips. Those at the Fermi level are averaged over about 0.1 eV, so beside a steep edge they take in its tail.", "The rest of the states lies in shells that aren't named, such as most elements' outer s, or in no orbital, as between the atoms. Most metals' empty p shells aren't projected on, so their neighbours' counts and shares take in part of that weight.", "The d shell of Sc is wide enough to take in part of the neighbours' states, so its weight in the filled states and at the Fermi level can be too high.", "These states are calculated without spin–orbit coupling, which would split Hf 5d."], "caution": "The crystal's structure or ground state is in some doubt; see the notes after the results.", "structure": {"cell": {"a": 3.23, "c": 31.332}, "sites": [["Sc", "3a", 0, 0, 0], ["Sc", "3a", 0, 0, 0.1682], ["Hf", "3a", 0, 0, 0.5835], ["Zr", "3a", 0, 0, 0.4187]], "relaxed_in": "r²SCAN", "starting_structure": "a calculated one from the Alexandria database"}, "values": {"filled_shells": {"Sc 3d": {"electrons_per_atom": 1.8, "centre_eV": -1.01, "lower_mark_eV": -2.4, "upper_mark_eV": -0.2}, "Hf 5d": {"electrons_per_atom": 3.1, "centre_eV": -1.22, "lower_mark_eV": -2.7, "upper_mark_eV": -0.2}, "Zr 4d": {"electrons_per_atom": 3.2, "centre_eV": -1.18, "lower_mark_eV": -2.3, "upper_mark_eV": -0.2}}, "states_at_the_fermi_level_per_eV_per_atom": 1.22, "mean_states_per_eV_per_atom_in_ranges_from_the_fermi_level": {"−1.5 to 0 eV": 1.26, "−0.3 to 0 eV": 1.39, "0 to 0.3 eV": 1.26, "0 to 1.5 eV": 1.35}, "shares_at_the_fermi_level_percent": {"Sc 3d": 38, "Zr 4d": 23, "Hf 5d": 23, "the rest": 16}, "states_at_the_fermi_level_per_eV_per_atom_of_its_element": {"Sc 3d": 0.94, "Hf 5d": 1.12, "Zr 4d": 1.13}}, "ground_state": {"method": "r²SCAN", "program": "our DFT code", "energy_above_hull_meV_per_atom": 80, "magnetic_order": "ferromagnetic", "kind_of_order_is_decided_in_this_method": false}, "notes_on_the_results": {"notes": ["Within 1.5 eV of the Fermi level the density of states, per eV and atom and averaged over about 0.1 eV, is highest (1.68) at +1.20 eV. Within 1.5 eV of the Fermi level it is lowest (0.90) at the lower end of that range.", "The remaining notes are on the crystal's structure and ground state.", "The magnetic order is undecided, since the lowest states are too close to rank with confidence. DFT often gives a metal weak moments that the real one lacks, so this one's may not be real."]}, "run_times": {"this_property": ["Our DFT code, r²SCAN single point with density of states (4 atoms, 13×13×13 k-mesh, 23×23×23 k-mesh for the density of states, spin-polarised): 1.8 min on 16 vCPUs (Intel Xeon)."]}}